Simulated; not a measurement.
{"formula": "K2CeYS4", "space_group": "P2/m", "property": "magnetic ordering temperature, exchange couplings and magnons", "method": {"name": "r²SCAN+rVV10 fit to collinear orders' energies, with a classical Monte Carlo", "program": "The DFT code and UppASD 6.0.2", "known_error": "Our tests had too few crystals with such spins to give its error."}, "notes": ["These values belong to the calculated collinear order, which may well not be the real one, and another order would have others.", "The couplings are from the energies of collinear orders, with the relaxed crystal held. 16 runs were made, in cells of up to 32 atoms. The k-meshes have 24 to 48 points.", "The Curie–Weiss temperature is much rougher than an ordering temperature, and can have the wrong sign where couplings compete.", "With the same couplings, quantum spins S would have mean-field and Curie–Weiss temperatures (S + 1)/S times as large as these classical ones.", "The remaining notes are on the crystal's structure and ground state.", "r²SCAN leaves the 4f electron of trivalent Ce at the Fermi level, which can make an insulator a metal. A partly filled 4f shell has several states in r²SCAN, and a calculation can end in one that is up to 0.1 eV per atom above the lowest.", "Beside the open 4f shell of trivalent Ce, Eu or Yb, the gap in r²SCAN+rVV10 usually opens at the 4f levels, and was 4 to 8 times too narrow in our tests on five oxides.", "r²SCAN+rVV10 can choose the wrong magnetic order, or give one to a crystal that really has none."], "caution": "Some of these results are doubtful; see the notes after them.", "structure": {"cell": {"a": 7.146, "b": 4.12, "c": 7.642, "beta": 108.1}, "sites": [["K", "1a", 0, 0, 0], ["K", "1e", 0.5, 0.5, 0], ["Ce", "1f", 0, 0.5, 0.5], ["Y", "1g", 0.5, 0, 0.5], ["S", "2m", 0.2454, 0, 0.7088], ["S", "2n", 0.273, 0.5, 0.2945]], "relaxed_in": "r²SCAN+rVV10", "starting_structure": "a calculated one from the Alexandria database"}, "values": {"curie_temperature_K": null}, "ground_state": {"method": "r²SCAN+rVV10", "program": "dft", "energy_above_hull_meV_per_atom": 7, "magnetic_order": "ferromagnetic", "kind_of_order_is_decided_in_this_method": false}, "notes_on_the_results": {"notes": ["Because of the f moments of Ce, none of the figures below is given as a value.", "They are fitted to E = −Σ J e·e over pairs of unit vectors, so a positive J favours parallel spins. There are 5 couplings, out to 8.2 Å, which take in those of longer bonds. Of the couplings, 1 is too small to tell from none, and taken as none. The fit misses the energies by 0.01 meV per spin, where those energies span 0.31 meV per spin. The spins are Ce 1.0 μB, by the orders' net moments. Spin–orbit coupling is left out, and the functional describes the f moments of Ce badly, so what follows may be far from the truth.", "The chief couplings in meV, each with the first atom's number of such neighbours: Ce–Ce +0.06 (2 at 4.12 Å), +0.09 (2 at 7.15 Å), −0.02 (4 at 8.25 Å), −0.01 (2 at 8.25 Å).", "All of one atom's couplings add up to: Ce +0.22 meV.", "Cooled in UppASD, the model ends in a spiral or canted state, under 0.01 meV per spin below this order. That gain is 1.6% of the cooled state's energy. In that state the Ce–Ce pairs at 4.12 Å that are parallel in this order have a mean cosine of +0.67, and the Ce–Ce pairs at 8.25 Å that are parallel in this order have a mean cosine of +0.41. The gain is under twice what the fit misses its own energies by, so it doesn't show which state is really lower.", "In a classical Monte Carlo (UppASD) the cooled state orders at 0.15 K, against 0.87 K in mean field. That state isn't the collinear order that was calculated. In one direction its order has next to no stiffness, since its layers or chains are hardly coupled or since couplings cancel, and a lone layer or chain of such spins never quite orders. So the Monte Carlo's figure is only an estimate: the temperature at which the order spreads across the finite sample that was simulated, or across one of its layers. Whether and where the real crystal orders would depend on its anisotropy and on quantum fluctuations, which are left out. The Curie–Weiss temperature is +0.86 K for these classical spins.", "The remaining notes are on the crystal's structure and ground state.", "The magnetic order is undecided, since the lowest states are too close to rank with confidence."]}, "run_times": {"this_property": ["r²SCAN+rVV10 single point, 16 runs (spin-polarised): from 38 s (16 atoms, 48 k-points) to 3.9 min (32 atoms, 24 k-points) on 16 vCPUs (Intel Xeon), summing to 24 min.", "UppASD, classical Heisenberg Monte Carlo temperature scan with the model's ground state (1 spin and 5 couplings per cell, supercells of some thousands of spins): 99 s on 16 vCPUs (AMD EPYC).", "Together these used 6.8 vCPU-hours."]}}